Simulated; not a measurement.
{"material": "amorphous Si₈₃La₁₇ oxide", "family": "silicate glasses and oxynitrides", "design": {"base": "Si", "second": "La", "second_percent": 17, "third": null, "third_percent": 0, "fourth": null, "fourth_percent": 0, "nitrogen": 0}, "nominal_atomic_percent": {"La": 5.83, "O": 65.69, "Si": 28.47}, "method": "One cell of this glass, which learned potentials quenched from the melt and DFT then relaxed. One cell's values scatter about the glass's. Springs kept the hot anions from pairing. So fast a quench leaves more disorder than a real glass has, and the composition may really crystallise or unmix. VASP then calculated the cells in r²SCAN+rVV10 at one k-point, without spin. A cell counts as relaxed if no force is over 0.15 eV/Å. A learned potential proposes how the ions follow a strain or a field, and directions in which it slides are pinned. That can leave one cell's modulus a fifth too high. The moduli are Voigt's averages, an upper bound. Neighbours are counted within 1.32 times the cation's usual distance to its three nearest anions, and their means are over the cations. The mean bond length averages each kind of bond's median. The formation energy is from the elements' crystals and molecules, whose runs had their own cutoff and k-meshes, with no correction. The electrons' responses are plain r²SCAN's. The spectrum is of independent electrons on a finer mesh, with the empty bands raised by HSE06's shift. Tauc's line is fitted where α is 30,000 to 100,000 per cm, and no gap is given where it ends well below the cells' lowest transitions. The index is at 633 nm, from ε∞ in a finite field, with that spectrum's dispersion.", "check_against_measurements": {"summary": "Against measurements on dense films and bulk glasses of oxides and oxynitrides, this method's mean error, and its root-mean-square error in a change, were: density 1% low and 5% (45 cases); Young's modulus 18% low and 21% (29 cases); index 1% high and 3% (34 cases); dielectric constant κ 3% low and 37% (76 cases); Tauc gap 13% low and 23% (31 cases, and 1 with no value). Over amorphous materials of all sorts, they were 1% high and 2% for 50 bond lengths, and 1% high and 13% for 53 coordination numbers. No formation energy or thermal conductivity was compared.", "properties": {"density": {"bar": "met", "least_change_taken_as_resolved": "12%"}, "Young's modulus": {"bar": "missed, with an error in a change of 21% (23% among films), against a bar of 11% and 64% for predicting no change", "least_change_taken_as_resolved": "26%"}, "refractive index": {"bar": "missed, with an error in a change of 4.1% among films, against a bar of 3.5% and 19% for predicting no change", "least_change_taken_as_resolved": "7%"}, "dielectric constant κ": {"bar": "missed, with an error in a change of 37% (45% among films), against a bar of 15% and 90% for predicting no change", "least_change_taken_as_resolved": "45%"}, "Tauc gap": {"bar": "missed, with an error in a change of 23%, against a bar of 9% and 39% for predicting no change", "least_change_taken_as_resolved": "26%"}, "mean bond length": {"bar": "missed, with an error in a change of 2.7% among films, against a bar of 2% and 22% for predicting no change", "least_change_taken_as_resolved": "4%"}, "mean coordination number": {"bar": "missed, with an error in a change of 13% (15% among films), against a bar of 10% and 69% for predicting no change", "least_change_taken_as_resolved": "17%"}}}, "atoms_in_the_cell": {"La": 6, "O": 67, "Si": 29}, "density_g_per_cm3": 3.174, "youngs_modulus_gpa": 66.357, "mean_coordination": 4.343, "mean_bond_length_angstrom": 1.834, "formation_energy_ev_per_atom": -3.125, "bulk_modulus_gpa": 50.238, "shear_modulus_gpa": 25.924, "failures": [], "structure_from_the_learned_potential": {"cubic_cell_side_angstrom": 11.265, "positions_angstrom": {"La": [[5.395, 9.095, 2.875], [1.314, 6.143, 8.46], [9.665, 9.091, 2.29], [1.156, 2.291, 10.983], [10.495, 8.254, 5.976], [6.616, 8.486, 6.535]], "O": [[10.226, 4.363, 11.121], [2.172, 3.816, 9.437], [8.709, 9.949, 6.6], [10.756, 5.967, 7.102], [9.321, 1.379, 6.566], [1.643, 11.244, 9.478], [8.489, 0.382, 8.751], [0.614, 1.531, 4.153], [4.481, 2.5, 2.096], [2.811, 9.641, 2.877], [4.595, 4.069, 4.189], [10.088, 10.638, 4.028], [3.238, 6.987, 10.781], [3.795, 2.291, 10.851], [3.562, 0.394, 5.307], [2.312, 7.201, 2.15], [3.232, 5.585, 5.929], [6.343, 1.578, 9.378], [7.935, 5.286, 4.32], [8.471, 2.974, 9.739], [1.453, 1.229, 6.616], [6.327, 8.343, 8.694], [0.125, 7.733, 9.34], [7.645, 6.718, 2.128], [5.623, 1.609, 4.305], [0.685, 10.912, 2.277], [5.756, 10.299, 4.911], [0.229, 2.919, 1.604], [5.36, 6.004, 1.014], [4.428, 7.768, 6.791], [4.505, 4.753, 10.172], [3.174, 7.83, 4.489], [7.65, 4.992, 0.025], [7.382, 10.162, 1.857], [6.825, 3.412, 2.875], [4.381, 2.789, 8.302], [2.555, 10.183, 7.261], [2.194, 5.023, 3.559], [10.776, 10.764, 7.859], [6.343, 7.468, 4.241], [5.496, 0.435, 0.842], [6.883, 10.073, 10.517], [9.014, 5.456, 9.048], [7.968, 0.948, 0.078], [3.301, 9.135, 9.531], [0.496, 8.244, 3.751], [0.319, 5.51, 1.785], [5.678, 0.916, 6.842], [8.423, 6.846, 6.764], [4.166, 0.242, 8.878], [7.086, 7.564, 11.089], [10.815, 1.357, 9.835], [11.075, 3.241, 5.975], [8.862, 8.577, 9.462], [2.871, 4.934, 1.009], [2.384, 3.197, 5.32], [2.887, 0.564, 1.197], [1.999, 9.397, 0.436], [8.816, 4.087, 6.873], [10.111, 7.915, 0.465], [10.74, 10.068, 10.444], [1.232, 10.451, 5.001], [4.548, 8.934, 0.759], [8.972, 7.764, 4.12], [8.834, 2.852, 4.539], [1.69, 7.529, 6.662], [9.27, 4.239, 2.328]], "Si": [[3.135, 4.494, 4.753], [3.332, 8.613, 11.065], [7.91, 1.466, 9.793], [5.188, 0.456, 5.349], [10.294, 8.482, 10.252], [8.228, 3.924, 3.512], [1.046, 2.341, 5.501], [4.033, 5.704, 0.137], [9.248, 11.234, 7.374], [2.044, 8.225, 3.403], [11.249, 11.158, 9.374], [9.197, 5.6, 7.414], [9.48, 2.886, 6.026], [0.269, 11.231, 3.885], [5.179, 1.359, 8.311], [10.617, 4.236, 1.46], [7.288, 8.629, 9.892], [5.381, 2.904, 3.389], [8.809, 4.449, 10.285], [2.224, 11.179, 6.057], [3.727, 3.445, 9.623], [2.117, 10.454, 1.643], [3.164, 7.255, 6.03], [2.928, 10.495, 8.796], [6.96, 6.276, 0.722], [4.265, 1.441, 0.907], [7.722, 6.788, 3.779], [6.969, 11.003, 0.546], [1.888, 5.643, 2.117]]}}, "structure_relaxed_by_dft": {"cubic_cell_side_angstrom": 11.248, "positions_angstrom": {"La": [[5.356, 9.034, 2.904], [1.376, 6.163, 8.483], [9.616, 9.11, 2.324], [1.138, 2.307, 10.943], [10.489, 8.193, 5.993], [6.611, 8.453, 6.543]], "O": [[10.195, 4.358, 11.119], [2.179, 3.858, 9.393], [8.694, 9.903, 6.601], [10.761, 5.911, 7.174], [9.311, 1.359, 6.58], [1.654, 11.227, 9.46], [8.477, 0.348, 8.754], [0.646, 1.559, 4.127], [4.46, 2.527, 2.039], [2.802, 9.648, 2.853], [4.59, 4.045, 4.173], [10.058, 10.68, 4.012], [3.235, 6.981, 10.744], [3.775, 2.287, 10.778], [3.568, 0.404, 5.322], [2.31, 7.205, 2.133], [3.277, 5.61, 5.902], [6.336, 1.572, 9.352], [7.932, 5.251, 4.335], [8.464, 2.95, 9.74], [1.441, 1.231, 6.61], [6.325, 8.289, 8.694], [0.153, 7.736, 9.37], [7.611, 6.687, 2.151], [5.6, 1.57, 4.218], [0.675, 10.905, 2.251], [5.755, 10.267, 4.914], [0.271, 2.935, 1.601], [5.329, 5.986, 1.038], [4.395, 7.833, 6.785], [4.515, 4.754, 10.149], [3.18, 7.849, 4.461], [7.608, 4.933, 0.068], [7.32, 10.134, 1.879], [6.812, 3.412, 2.84], [4.398, 2.825, 8.251], [2.515, 10.145, 7.237], [2.196, 5.026, 3.554], [10.768, 10.72, 7.847], [6.325, 7.419, 4.275], [5.459, 0.435, 0.798], [6.874, 10.025, 10.515], [8.936, 5.449, 9.065], [7.944, 0.925, 0.094], [3.351, 9.148, 9.509], [0.49, 8.241, 3.752], [0.306, 5.524, 1.792], [5.722, 0.98, 6.784], [8.447, 6.828, 6.761], [4.166, 0.264, 8.774], [7.087, 7.512, 11.081], [10.799, 1.352, 9.801], [11.036, 3.234, 5.95], [8.866, 8.547, 9.472], [2.84, 4.931, 0.986], [2.379, 3.227, 5.356], [2.862, 0.582, 1.162], [2.002, 9.38, 0.413], [8.793, 4.065, 6.889], [10.095, 7.918, 0.514], [10.731, 10.061, 10.45], [1.235, 10.453, 4.96], [4.553, 8.916, 0.763], [8.954, 7.735, 4.129], [8.781, 2.81, 4.551], [1.668, 7.508, 6.614], [9.274, 4.209, 2.352]], "Si": [[3.143, 4.498, 4.748], [3.346, 8.609, 11.035], [7.9, 1.444, 9.788], [5.195, 0.461, 5.32], [10.291, 8.472, 10.277], [8.21, 3.89, 3.512], [1.047, 2.354, 5.495], [4.018, 5.694, 0.133], [9.237, 11.192, 7.373], [2.035, 8.232, 3.383], [11.242, 11.13, 9.358], [9.188, 5.57, 7.443], [9.446, 2.863, 6.03], [0.27, 11.247, 3.857], [5.192, 1.391, 8.254], [10.608, 4.234, 1.47], [7.289, 8.584, 9.892], [5.365, 2.895, 3.341], [8.771, 4.427, 10.295], [2.213, 11.164, 6.041], [3.731, 3.459, 9.576], [2.104, 10.45, 1.612], [3.163, 7.273, 6.003], [2.935, 10.487, 8.755], [6.935, 6.239, 0.745], [4.239, 1.453, 0.865], [7.709, 6.751, 3.797], [6.928, 10.968, 0.553], [1.877, 5.643, 2.113]]}}, "run_times": ["melt and quench on the learned potential PET-MAD-S 1.6 (with VASP's single points, to correct its pressure), 6 runs (99 to 102 atoms): 3,174 to 8,653 s each on 4 vCPUs (AMD EPYC, Intel Xeon).", "r²SCAN+rVV10 relaxation in VASP, 6 runs (99 to 102 atoms): 414 to 1,107 s each on 16 vCPUs (AMD EPYC, Intel Xeon).", "r²SCAN response to a field in VASP, 4 runs (99 to 102 atoms): 1,053 to 1,669 s each on 16 vCPUs (AMD EPYC, Intel Xeon).", "r²SCAN response to a field in VASP (again, by damped steps, as the Born charges had missed their sum rule), 3 runs (99 to 102 atoms): 1,360 to 2,414 s each on 16 vCPUs (AMD EPYC, Intel Xeon).", "r²SCAN+rVV10 force constants in VASP, 4 runs (99 to 102 atoms): 517 to 941 s each on 16 vCPUs (AMD EPYC, Intel Xeon).", "r²SCAN+rVV10 elastic constants in VASP, 6 runs (99 to 102 atoms): 922 to 2,128 s each on 16 vCPUs (AMD EPYC, Intel Xeon).", "HSE06 levels in VASP, 4 runs (99 to 102 atoms): 158 to 384 s each on 16 vCPUs (AMD EPYC, Intel Xeon).", "r²SCAN optical spectrum in VASP, 4 runs (99 to 102 atoms): 539 to 1,226 s each on 16 vCPUs (AMD EPYC, Intel Xeon)."]}